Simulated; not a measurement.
{"formula": "PdPtAuAl", "space_group": "P4mm", "property": "Mössbauer parameters", "of": {"nucleus": "197Au"}, "method": {"name": "r²SCAN", "program": "dft", "known_error": "Those of linear gold(I) were 11 to 38% too small, and those of square-planar gold(III) up to 1.9 mm/s off, most of all where the measured one is near zero."}, "notes": ["Spin–orbit coupling is left out, which can move the gradients at and beside Pt and Au. In our tests it moved some heavy elements' by next to nothing, and Bi's in Bi₂Se₃ by over half."], "values": {"sites": {"Au": {"isomer_shift_mm_per_s": null, "quadrupole_splitting_mm_per_s": 0.09, "Vzz_1e21_V_per_m2": 0.87, "asymmetry": 0, "Vzz_axis": "along c"}}}, "structure": {"cell": {"a": 2.903, "c": 7.22}, "sites": [["Pd", "1a", 0, 0, 0], ["Pt", "1a", 0, 0, 0.4301], ["Au", "1b", 0.5, 0.5, 0.7203], ["Al", "1b", 0.5, 0.5, 0.2168]], "relaxed_in": "r²SCAN", "starting_structure": "a calculated one from the Alexandria database"}, "ground_state": {"method": "r²SCAN", "program": "dft", "energy_above_hull_meV_per_atom": 26, "magnetic_order": "none"}, "notes_on_the_results": {"notes": ["The parameters are for atoms at rest. Velocities are for the γ ray of 77.3 keV. The splitting has the sign of eQVzz, for the ground level's tabulated quadrupole moment Q of +547 mb (Stone, IAEA, INDC(NDS)-0833, 2021).", "At Au the isomer shift comes out as −0.30 mm/s.", "By Löwdin's projections in the DFT code, Au's d orbitals hold 9.75 electrons, and dxy + dx²−y² − (dxz + dyz)/2 − dz² is +0.02, with z along the axis of Vzz. These counts move charge from anions to cations, so they compare only between sites with like neighbours, and to about 0.03 electron. A positive imbalance makes Vzz more positive, but uneven p orbitals, which aren't counted, often outweigh it.", "The isomer shift is against a source in Pt, from the density at the nucleus by a straight line that is fitted to the measured shifts of 12 sites. It misses those by nearly a fifth of their range, so the shift isn't given as a value."]}, "run_times": {"this_property": ["r²SCAN single point with electric field gradients (4 atoms, 15,884 k-points): 56 s on 4 vCPUs (Intel Xeon).", "r²SCAN single point with electric field gradients on a coarser k-mesh as a check (4 atoms, 6,272 k-points): 22 s on 4 vCPUs (Intel Xeon).", "r²SCAN single point (4 atoms, 3,468 k-points): 26 s on 4 vCPUs (AMD EPYC).", "Together these used 6.9 vCPU-minutes."]}}